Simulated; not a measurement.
{"formula": "TaVSe4", "space_group": "C2/m", "property": "magnetic moments under pressure", "method": {"name": "r²SCAN+rVV10, from cells of slightly less and more volume with the shape and atoms relaxed, at 0 K", "program": "dft", "known_error": "In our tests of r²SCAN on three strongly magnetic metals, the net moment's fall with pressure was within 12% of the measured one in two of them, but three times too small in YFe₂, and in 29 crystals whose d ln m/d ln V was 1 or more, another meta-GGA found no magnetic order in half, and typically differed by a factor of two in the rest."}, "notes": ["Its molecules, chains or layers are only weakly bound to one another, so the modulus, and any slope per GPa, is rough.", "The values leave out spin–orbit coupling.", "The remaining notes are on the crystal's structure and ground state.", "Without a U, r²SCAN+rVV10 can turn an insulating sulfide or selenide with moments into a metal, as r²SCAN did GaV₄S₈ in our tests, though most such metals had no gap in HSE06 either.", "r²SCAN+rVV10 can give a metal moments that are too large, or that the real one lacks, and can choose the wrong order."], "values": {"log_moment_slope_with_log_volume": 0.41, "hydrostatic_bulk_modulus_GPa": 32.2}, "structure": {"cell": {"a": 13.8, "b": 3.474, "c": 6.067, "beta": 115.69}, "sites": [["Ta", "2a", 0, 0, 0], ["V", "2d", 0, 0.5, 0.5], ["Se", "4i", 0.125, 0, 0.4605], ["Se", "4i", 0.3721, 0, 0.0441]], "relaxed_in": "r²SCAN+rVV10", "starting_structure": "a calculated one from the Alexandria database"}, "ground_state": {"method": "r²SCAN+rVV10", "program": "dft", "energy_above_hull_meV_per_atom": 2, "magnetic_order": "antiferromagnetic"}, "notes_on_the_results": {"notes": ["With 2% less and more volume (steps of 0.02 in ln V), and the shape and atoms relaxed, in the same magnetic order, the pressure changes by +0.71 and −0.58 GPa, which is a bulk modulus of 32.2 GPa. Each 1% of volume changes a by 0.58%, b by 0.16% and c by 0.17%, and the angles too.", "The integral of the spin density's size, which is 0.37 μB per atom, changes by −0.86% when squeezed and by +0.77% when stretched, so d ln m/d ln V is 0.41."]}, "run_times": {"this_property": ["r²SCAN+rVV10 relaxation in a fixed cell, 9 runs (12 atoms, 400 k-points, spin-polarised): from 57 s (3 steps) to 81 s (4 steps) on 16 vCPUs (AMD EPYC), summing to 10 min."]}}